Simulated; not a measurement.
{"film": "hydrogenated amorphous silicon carbonitride (SiCN:H) with 21% H", "guest": "Mn", "method": "Plane-wave PAW DFT in our DFT code, at Γ, in fixed periodic cells with one added atom of the guest. Many starts were proposed by a learned potential, and r²SCAN found every structure here, with a cutoff of 330 eV, coarse grids and a held total spin. Energies are single points at those structures, with a free spin and the program's search for lower electronic states, in r²SCAN, r²SCAN+rVV10 and PBEsol at 570 eV, and in HSE06 and DD-PBE0 at 510 eV. (The cutoffs are smooth, and the program's warnings quote their upper ends, 10% higher.) Another method may prefer another site, spin or path than r²SCAN's. DD-PBE0 is PBE0 with 1/ε∞ of exact exchange, here 0.23. A full shell with a wide gap was tested for a magnetic state only in r²SCAN. There is no spin–orbit coupling, and no thermal or zero-point term. A cell's highest filled and lowest empty Kohn–Sham levels are given where they lie at the guest, shifted for its images, which can put them outside the gap.", "cells": "The film is modelled by 5 periodic cells, with no surface, which were chosen from 12 for a low energy and a wide gap. Each was built from chosen groups, with no dangling bond, by Wooten, Winer and Weaire's bond switching on our own rough springs, at a chosen 2.35 g/cm³, so its chemistry is assumed, and a deposited film has more defects. The learned potential PET-MAD-S 1.6 then relaxed each, with or without a brief anneal, and kept whichever of 60 or more local disturbances lowered it, and r²SCAN+rVV10 relaxed it to zero stress. This record uses 2 of them. Once relaxed, the first has one twofold N.", "check_against_measurements": "We found no measured energy of solution or charge level to check these against. Ten ions' bonds in silica, two silicate glasses and As₂Se₃ were a mean of 3.7% from those in X-ray absorption, and mostly too long, which missed our mark of 3%. The measured ions have compensating charges nearby, which these lack, and six are in a glass of another composition.", "known_errors": "Cells scatter by a median 0.14 eV, and in 10 trials another seed's first search moved the stablest energy by a mean of 0.15 eV (each about 6% of a typical one), and at worst by 0.65 eV. In cells four times as large, 9 energies at charge +1 moved by a mean of 0.02 eV (about 1%), 16 at +2 by 0.10 eV (2%), and 10 at higher charges by 0.25 eV (5%), and at worst by 0.53 eV. About a tenth of charged sites have a potential that is centred away from the guest, and can be further off. VASP's r²SCAN, at the same structures, differed from 21 energies of solution by a mean of 0.04 eV (1.5%). A search twice as hard found a site over 0.1 eV lower for 16 of 81 charges, and ended that much higher for 3. Real films have rarer and deeper sites, and other defects, than a few small cells do, and their density may differ.", "film_alone": {"atoms_in_a_cell": {"Si": 46, "N": 32, "C": 26, "H": 28}, "density_g_per_cm3": 2.51, "r²SCAN_permittivity_at_Γ_as_a_median_of_three_cells": {"static": 7.48, "optical": 4.29}, "gap_at_Γ_eV": {"r²SCAN": 3.16, "r²SCAN+rVV10": 3.14, "PBEsol": 2.68, "HSE06": 3.91, "DD-PBE0": 4.5}, "flaws_summed_over_these_cells": {"N with 2 bonds": 1, "C with 5 bonds": 1, "Si with 5 bonds": 1, "N with 4 bonds": 1}}, "definitions": "An energy of solution is that of moving one atom from its own crystal (Mn started in its antiferromagnetic tetragonal (γ) form, which in r²SCAN and r²SCAN+rVV10 slides to bcc, relaxed in each semilocal method on a dense mesh), or from the vacuum, to the lowest site found in a cell. Any electrons go to or from the middle of that method's gap. A real contact sets another Fermi level, and each eV higher adds the charge × 1 eV, so a negative energy needn't mean that the metal dissolves. A charge is the whole cell's, and needn't be the guest's oxidation state. Its images are corrected by Kumagai and Oba's scheme. Charges from 0 to +4 were tried. A learned potential relaxed over 100 starts in a cell, in its voids and its bonds, and at each charge r²SCAN relaxed the lowest few and some others. The guest replaces no atom, so a slow reaction with the film could end lower. A charge has values only if r²SCAN leaves no loose electron, hole or spin in the film in at least half of the cells, though the film's own bonds may take up or give a pair of electrons. A level under 0 or over the gap lies in a band. Two of the film's atoms count as bonded up to 0.33 Å over their covalent radii's sum, unless both are Si, Ge, B or P and they share two or more N, O or C neighbours. A bond is listed as broken or made only if their distance also changes by over 0.5 Å, and a metal's contacts with metals, Si or Ge aren't listed.", "stablest_charge_at_mid-gap": {"r²SCAN": "0", "r²SCAN+rVV10": "0", "PBEsol": "0", "HSE06": "+1", "DD-PBE0": "+1"}, "references'_moments_μB": {"the_free_atom": 5.0, "an_atom_of_its_crystal": {"r²SCAN": 3.7, "r²SCAN+rVV10": 3.7, "PBEsol": 0.9}}, "mean_charge_levels_over_the_valence_edge_eV": {"r²SCAN": {"+4/+2": -0.18, "+2/+1": 0.3, "+1/0": 1.35}, "r²SCAN+rVV10": {"+4/+2": -0.2, "+2/+1": 0.33, "+1/0": 1.35}, "PBEsol": {"+4/+3": -0.42, "+3/+2": -0.15, "+2/+1": 0.27, "+1/0": 0.89}, "HSE06": {"+4/+3": 0.43, "+3/+2": 0.45, "+2/+1": 0.77, "+1/0": 2.16}, "DD-PBE0": {"+4/+3": 0.71, "+3/+2": 0.72, "+2/+1": 1.08, "+1/0": 2.41}}, "methods_agree_on": {"the_stablest_charge": false, "the_sign_from_its_crystal": false, "the_sign_from_the_free_atom": true}, "by_charge": {"+3": {"mean_from_its_crystal_eV": {"r²SCAN": 2.89, "r²SCAN+rVV10": 2.77, "PBEsol": 3.25}, "mean_from_the_free_atom_eV": {"r²SCAN": -0.34, "r²SCAN+rVV10": -0.68, "PBEsol": -1.3, "HSE06": -0.01, "DD-PBE0": -0.04}, "r²SCAN_lowest_sites": {"cell 1": {"charge_correction_in_that_eV": 1.95, "film's_bonds_changed": {"broken": {"Si–N": 3, "Si–H": 1, "Si–C": 1}, "made": {"Si–N": 3, "Si–C": 1}}, "guest's_Bader_charge_e": 1.32, "cell's_moment_μB": 4.0, "guest's_Hirshfeld_moment_μB": 3.71, "lowest_empty_level": {"over_the_film's_valence_edge_eV": 0.5, "share_on_the_guest": 0.31}}, "cell 2": {"from_its_crystal_eV": 3.34, "charge_correction_in_that_eV": 1.7, "film's_bonds_changed": {"broken": {"Si–N": 2, "Si–C": 1}, "made": {"Si–N": 1}}, "guest's_Bader_charge_e": 1.42, "cell's_moment_μB": 4.0, "guest's_Hirshfeld_moment_μB": 3.68, "lowest_empty_level": {"over_the_film's_valence_edge_eV": 0.01, "share_on_the_guest": 0.4}}}}, "+4": {"mean_from_its_crystal_eV": {"r²SCAN": 4.59, "r²SCAN+rVV10": 4.46, "PBEsol": 5.01}, "mean_from_the_free_atom_eV": {"r²SCAN": 1.36, "r²SCAN+rVV10": 1.01, "PBEsol": 0.46, "HSE06": 1.51, "DD-PBE0": 1.5}, "r²SCAN_lowest_sites": {"cell 1": {"charge_correction_in_that_eV": 3.2, "film's_bonds_changed": {"broken": {"Si–N": 3, "Si–C": 1}, "made": {"Si–N": 3, "C–H": 1}}, "neighbours_Å": "H 1.79, N 1.92, N 2.06, C 2.74", "guest's_Bader_charge_e": 1.33, "cell's_moment_μB": 5.0, "guest's_Hirshfeld_moment_μB": 4.35, "lowest_empty_level": {"over_the_film's_valence_edge_eV": 0.47, "share_on_the_guest": 0.67}}, "cell 2": {"from_its_crystal_eV": 5.72, "charge_correction_in_that_eV": 2.73, "film's_bonds_changed": {"broken": {"Si–N": 2, "Si–C": 1}, "made": {"Si–N": 1}}, "neighbours_Å": "H 1.79, N 1.95, C 1.99, N 2.14, N 2.63", "guest's_Bader_charge_e": 1.43, "cell's_moment_μB": 3.0, "guest's_Hirshfeld_moment_μB": 3.68}}}}, "doubts": ["Some of these results are doubtful; see the notes after them."], "notes_on_the_results": {"doubts": ["No lower charge than the stablest was tried.", "At charge 0 in cell 1, the guest binds to or undoes a flaw of the cell's own (C with 5 bonds, N with 2 bonds), which may hold some of the charge, and may be rarer in a real film.", "At charge 0 in cell 1, the film ends 1.08 eV lower in r²SCAN once the guest is taken out again, and that gain isn't counted.", "At charge 0 in cell 2, the guest binds to or undoes a flaw of the cell's own (N with 4 bonds, Si with 5 bonds), which may hold some of the charge, and may be rarer in a real film.", "At charge +1 in cell 1, the guest binds to or undoes a flaw of the cell's own (C with 5 bonds, N with 2 bonds), which may hold some of the charge, and may be rarer in a real film.", "At charge +1 in cell 1, the film ends 1.08 eV lower in r²SCAN once the guest is taken out again, and that gain isn't counted.", "At charge +1 in cell 2, the guest binds to or undoes a flaw of the cell's own (N with 4 bonds, Si with 5 bonds), which may hold some of the charge, and may be rarer in a real film.", "At charge +2 in cell 1, the guest binds to or undoes a flaw of the cell's own (C with 5 bonds, N with 2 bonds), which may hold some of the charge, and may be rarer in a real film.", "At charge +2 in cell 1, the film ends 1.08 eV lower in r²SCAN once the guest is taken out again, and that gain isn't counted.", "At charge +2, the cells' sites rank quite differently in HSE06 and DD-PBE0 than in r²SCAN, so the mean there is probably too high, and its levels unsure.", "At charge +3 in cell 1, the guest binds to or undoes a flaw of the cell's own (N with 2 bonds), which may hold some of the charge, and may be rarer in a real film.", "At charge +3 in cell 1, the film ends 0.87 eV lower in r²SCAN once the guest is taken out again, and that gain isn't counted.", "At charge +3 in cell 2, the guest binds to or undoes a flaw of the cell's own (N with 4 bonds, Si with 5 bonds), which may hold some of the charge, and may be rarer in a real film.", "At charge +4 in cell 1, the state in r²SCAN, r²SCAN+rVV10, PBEsol, HSE06 and DD-PBE0 has a moment of about 5 μB, but the structure was found with 3.", "At charge +4 in cell 1, the guest binds to or undoes a flaw of the cell's own (N with 2 bonds), which may hold some of the charge, and may be rarer in a real film.", "At charge +4 in cell 2, in r²SCAN, r²SCAN+rVV10, PBEsol, HSE06 and DD-PBE0, a hole lies in the film, or in a new bond between its anions.", "At charge +4 in cell 2, the guest binds to or undoes a flaw of the cell's own (N with 4 bonds, Si with 5 bonds), which may hold some of the charge, and may be rarer in a real film.", "At charge +4, the cells' sites rank quite differently in HSE06 than in r²SCAN, so the mean there is probably too high, and its levels unsure."]}, "run_times": ["the guest's starting places, by geometry alone, 2 runs: 12 s each on 4 vCPUs (AMD EPYC 9755).", "relaxations with a learned potential, and not DFT, 20 runs (133 atoms): 3 to 25 s each on one shared H100.", "relaxations at each charge, in r²SCAN at the searches' cutoff, in our DFT code, 2 runs (133 atoms): 341 to 350 s each on one H100.", "single points in r²SCAN, then r²SCAN+rVV10, then PBEsol, with the search for lower states, in our DFT code, 12 runs (132 to 133 atoms): 62 to 340 s each on 8 vCPUs (AMD EPYC, AMD EPYC 9755).", "single points in HSE06, then DD-PBE0, with the search for lower states, in our DFT code, 2 runs (132 atoms): 12 s each on one H200.", "relaxations at each charge, in r²SCAN at the searches' cutoff, in our DFT code (133 atoms): 3,073 s on 4 vCPUs (AMD EPYC 9755).", "relaxations of the film with the guest taken out, in r²SCAN at the searches' cutoff, in our DFT code, 3 runs (132 atoms): 96 to 492 s each on 4 vCPUs (AMD EPYC 9755, Intel Xeon).", "single points in r²SCAN, with the search for lower states, in our DFT code, 3 runs (132 atoms): 60 to 307 s each on 8 vCPUs (AMD EPYC 9755).", "single points in HSE06, then DD-PBE0, with the search for lower states, in our DFT code, 10 runs (133 atoms): 26 to 36 s each on one H100.", "the free atom in r²SCAN, in our DFT code (1 atoms): 28 s on 8 vCPUs (AMD EPYC).", "the free atom in r²SCAN+rVV10, in our DFT code (1 atoms): 37 s on 8 vCPUs (AMD EPYC).", "the free atom in PBEsol, in our DFT code (1 atoms): 21 s on 8 vCPUs (AMD EPYC).", "the free atom in HSE06, in our DFT code (1 atoms): 31 s on 8 vCPUs (AMD EPYC).", "the free atom in DD-PBE0, in our DFT code (1 atoms): 36 s on 8 vCPUs (AMD EPYC).", "the guest's own crystal, relaxed in r²SCAN, in our DFT code (2 atoms): 22 s on 8 vCPUs (AMD EPYC).", "the guest's own crystal, relaxed in r²SCAN+rVV10, in our DFT code (2 atoms): 30 s on 8 vCPUs (AMD EPYC).", "the guest's own crystal, relaxed in PBEsol, in our DFT code (2 atoms): 14 s on 8 vCPUs (AMD EPYC)."]}